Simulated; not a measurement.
{"formula": "CdH10C8O12", "space_group": "P-1", "property": "orbital make-up of the electronic states", "method": {"name": "r²SCAN+rVV10, with Löwdin's projections of the states", "program": "our DFT code", "known_error": "In our tests on 61 crystals, our DFT code and VASP agreed within 0.05 eV on a centre and 1 point on a share nine times in ten, but another choice of orbitals often changes a share by 10 to 60% of itself, and typically moves a centre by 0.1 eV, or by 0.3 for an early metal's d and 0.7 for a metal's p."}, "notes": ["Our DFT code projects the states on free atoms' orbitals, made orthogonal by Löwdin's method, and our own script averages over energy, so counts and shares are approximate.", "A shell's centre is the mean energy of the middle 80% of its filled states, over all its element's atoms, and its marks are the means around their 10% and 90% points. Its count includes its share of the bonds, so a formally empty shell has one too.", "In our tests against measurement (in arXiv:1505.05245 and arXiv:2007.11150), r²SCAN put the d states of Zn and Cd 1.6 to 3.2 eV too high.", "Energies are from the valence-band top, and states are counted down to −12 eV, or −17 for Cd 4d. A shell may have gaps between its marks, so its centre is a mean and needn't be a level. Weight in a distant band can pull a mark far out, and the centre too.", "The shares of the highest filled and the lowest empty state are means over any states that are degenerate with them. Those within 0.3 eV can differ, since a flatter band nearby can outweigh that state.", "The rest of the states lies in shells that aren't named, such as most elements' outer s, or in no orbital, as between the atoms. Most metals' empty p shells aren't projected on, so their neighbours' counts and shares take in part of that weight.", "The remaining notes are on the crystal's structure and ground state.", "The gap in r²SCAN+rVV10 is typically 20 to 30% too narrow, by our tests."], "caution": "Some of these results are doubtful; see the notes after them.", "structure": {"cell": {"a": 5.068, "b": 7.421, "c": 8.93, "alpha": 65.31, "beta": 77.41, "gamma": 75.08}, "sites": [["Cd", "1a", 0, 0, 0], ["H", "1b", 0, 0, 0.5], ["H", "1g", 0, 0.5, 0.5], ["H", "2i", 0.0888, 0.3935, 0.8634], ["H", "2i", 0.1863, 0.3035, 0.0394], ["H", "2i", 0.2453, 0.8157, 0.2889], ["H", "2i", 0.4709, 0.7629, 0.1517], ["C", "2i", 0.3211, 0.3138, 0.2885], ["C", "2i", 0.3662, 0.3311, 0.4389], ["C", "2i", 0.3688, 0.8002, 0.5623], ["C", "2i", 0.4095, 0.8242, 0.709], ["O", "2i", 0.1342, 0.3759, 0.1996], ["O", "2i", 0.1994, 0.2734, 0.9392], ["O", "2i", 0.1818, 0.8765, 0.4659], ["O", "2i", 0.228, 0.4145, 0.5365], ["O", "2i", 0.2723, 0.7822, 0.191], ["O", "2i", 0.2849, 0.9287, 0.7892]], "relaxed_in": "r²SCAN+rVV10", "starting_structure": "a measured one from the Crystallography Open Database"}, "values": {"filled_shells": {"Cd 4d": {"electrons_per_atom": 10.0, "centre_eV": -6.83, "lower_mark_eV": -8.0, "upper_mark_eV": -4.5}, "H 1s": {"electrons_per_atom": 0.4, "centre_eV": -8.25, "lower_mark_eV": -10.4, "upper_mark_eV": -5.0}, "C 2p": {"electrons_per_atom": 2.2, "centre_eV": -6.13, "lower_mark_eV": -10.0, "upper_mark_eV": -1.4}, "O 2p": {"electrons_per_atom": 4.8, "centre_eV": -4.75, "lower_mark_eV": -8.8, "upper_mark_eV": -1.4}}, "shares_within_0.3_eV_of_the_valence_band_top_percent": {"O 2p": 70, "C 2p": 24, "H 1s": 2, "the rest": 3}, "shares_within_0.3_eV_of_the_conduction_band_bottom_percent": {"C 2p": 69, "O 2p": 28, "the rest": 3}, "shares_of_the_highest_filled_state_percent": {"O 2p": 72, "C 2p": 24, "H 1s": 1, "the rest": 3}, "shares_of_the_lowest_empty_state_percent": {"C 2p": 69, "O 2p": 27, "the rest": 3}}, "ground_state": {"method": "r²SCAN+rVV10", "program": "our DFT code", "energy_above_hull_meV_per_atom": 201, "magnetic_order": "none"}, "notes_on_the_results": {"notes": ["What a shell has below the lowest energy that is counted, as in the 2s bands of N, O and F, is left out, so its count can be short. That limit may run through a band here, so the marks and centres of H 1s may depend on it.", "The remaining notes are on the crystal's structure and ground state.", "Its volume ends 6% smaller than in the measured structure from which it began. The calculation leaves out thermal and zero-point expansion."]}, "run_times": {"this_property": ["Our DFT code, r²SCAN+rVV10 single point with density of states (31 atoms, 60 k-points, 756-point k-mesh for the density of states): 56 s on 16 vCPUs (AMD EPYC)."]}}